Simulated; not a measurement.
{"formula": "Sr4PtZn3", "space_group": "Pmm2", "property": "electric field gradients and quadrupole couplings", "method": {"name": "r²SCAN", "program": "dft", "known_error": "These runs use's own PAW data, which differ from the ground state's."}, "notes": ["The gradients are for atoms at rest. Vzz is the tensor's principal value of largest size. A coupling is the size of eQVzz/h, for the isotope's tabulated quadrupole moment Q (Stone, IAEA, INDC(NDS)-0833, 2021). A site's number counts its element's sites in the structure's order.", "Spin–orbit coupling is left out, which can move the gradients at and beside Pt. In our tests it moved some heavy elements' by next to nothing, and Bi's in Bi₂Se₃ by over half.", "We haven't compared a gradient at Pt with measurement, so the known error doesn't cover it."], "caution": "Some of these results are doubtful; see the notes after them.", "values": {"sites": {"Sr1": {"Vzz_1e21_V_per_m2": 1.01, "asymmetry": 0.87, "isotope": "87Sr", "quadrupole_coupling_size_MHz": 7.48, "highest_NQR_line_MHz": 1.17}, "Sr2": {"Vzz_1e21_V_per_m2": -2.06, "asymmetry": 0.95, "isotope": "87Sr", "quadrupole_coupling_size_MHz": 15.2, "highest_NQR_line_MHz": 2.34}, "Sr3": {"Vzz_1e21_V_per_m2": -3.06, "asymmetry": 0.63, "isotope": "87Sr", "quadrupole_coupling_size_MHz": 22.6, "highest_NQR_line_MHz": 3.64}, "Sr4": {"Vzz_1e21_V_per_m2": -3.6, "asymmetry": 0.65, "isotope": "87Sr", "quadrupole_coupling_size_MHz": 26.6, "highest_NQR_line_MHz": 4.28}, "Pt": {"Vzz_1e21_V_per_m2": 14.1, "asymmetry": 0.94, "Vzz_axis": "along a"}, "Zn1": {"Vzz_1e21_V_per_m2": 5.99, "asymmetry": 0.97, "isotope": "67Zn", "quadrupole_coupling_size_MHz": 17.7, "highest_NQR_line_MHz": 4.7}, "Zn2": {"Vzz_1e21_V_per_m2": 4.32, "asymmetry": 0.71, "isotope": "67Zn", "quadrupole_coupling_size_MHz": 12.7, "highest_NQR_line_MHz": 3.54}, "Zn3": {"Vzz_1e21_V_per_m2": 4.39, "asymmetry": 0.5, "isotope": "67Zn", "quadrupole_coupling_size_MHz": 13.0, "highest_NQR_line_MHz": 3.72}}}, "structure": {"cell": {"a": 4.541, "b": 4.494, "c": 11.712}, "sites": [["Sr", "1a", 0, 0, 0], ["Sr", "1b", 0, 0.5, 0.2994], ["Sr", "1c", 0.5, 0, 0.5258], ["Sr", "1d", 0.5, 0.5, 0.7964], ["Pt", "1a", 0, 0, 0.7134], ["Zn", "1b", 0, 0.5, 0.6057], ["Zn", "1c", 0.5, 0, 0.2103], ["Zn", "1d", 0.5, 0.5, 0.096]], "relaxed_in": "r²SCAN", "starting_structure": "a calculated one from the Alexandria database"}, "ground_state": {"method": "r²SCAN", "program": "dft", "energy_above_hull_meV_per_atom": 1, "magnetic_order": "none"}, "notes_on_the_results": {"notes": ["By Löwdin's projections in the DFT code, Pt's d orbitals hold 9.27 electrons, and dxy + dx²−y² − (dxz + dyz)/2 − dz² is −0.02, with z along the axis of Vzz. These counts move charge from anions to cations, so they compare only between sites with like neighbours, and to about 0.03 electron. A positive imbalance makes Vzz more positive, but uneven p orbitals, which aren't counted, often outweigh it.", "The gradient at Pt is what is left of large parts that cancel.", "At Sr1, Sr2, Sr3, Sr4, Zn1, Zn2 and Zn3, a coarser mesh of k-points may change the gradient by up to a quarter, or by 0.04 × 10²¹ V/m² where it is small.", "Where the asymmetry is near 1, Vzz's sign and axis say little."]}, "run_times": {"this_property": ["r²SCAN single point with electric field gradients (8 atoms, 1,690 k-points): 4.7 min on 4 vCPUs (Intel Xeon).", "r²SCAN single point with electric field gradients on a coarser k-mesh as a check (8 atoms, 792 k-points): 2.1 min on 4 vCPUs (Intel Xeon).", "r²SCAN single point (8 atoms, 384 k-points): 59 s on 4 vCPUs (AMD EPYC).", "Together these used 31 vCPU-minutes."]}}